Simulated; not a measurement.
{"formula": "Sc3CuAl", "space_group": "Cmcm", "property": "electric field gradients and quadrupole couplings", "method": {"name": "r²SCAN", "program": "dft", "known_error": "In our tests on 74 crystals, none a known magnet or with a U, 83 quadrupole couplings lay typically 10% from the measured ones, but small ones can be far off, and in four salts with nearly degenerate d orbitals Fe's Mössbauer splittings were mostly 1.6 to 3 times too large."}, "notes": ["The gradients are for atoms at rest. Vzz is the tensor's principal value of largest size. A coupling is the size of eQVzz/h, for the isotope's tabulated quadrupole moment Q (Stone, IAEA, INDC(NDS)-0833, 2021). A site's number counts its element's sites in the structure's order.", "The gradients are those of the magnetic state, whose order, uneven filling of the orbitals or slight distortion can give a site a gradient or an asymmetry that the structure's symmetry forbids. Where it makes a site's atoms differ, the largest is given. An NQR line leaves out the hyperfine field of that order, which would split it.", "The remaining notes are on the crystal's structure and ground state.", "r²SCAN can give a metal moments that are too large, or that the real one lacks, and can choose the wrong order."], "caution": "Some of these results are doubtful; see the notes after them.", "structure": {"cell": {"a": 4.723, "b": 17.792, "c": 4.718}, "sites": [["Sc", "4c", 0, 0.061, 0.25], ["Sc", "4c", 0, 0.2493, 0.25], ["Sc", "4c", 0, 0.4361, 0.25], ["Cu", "4c", 0, 0.6583, 0.25], ["Al", "4c", 0, 0.8443, 0.25]], "relaxed_in": "r²SCAN", "starting_structure": "a calculated one from the Alexandria database"}, "values": {"sites": {"Sc1": {"Vzz_1e21_V_per_m2": 0.45, "asymmetry": 0.52, "isotope": "45Sc", "quadrupole_coupling_size_MHz": 2.37, "highest_NQR_line_MHz": 0.494}, "Sc2": {"Vzz_1e21_V_per_m2": -0.15, "asymmetry": 0.77, "isotope": "45Sc", "quadrupole_coupling_size_MHz": 0.802, "highest_NQR_line_MHz": 0.161}, "Sc3": {"Vzz_1e21_V_per_m2": 0.3, "asymmetry": 0.7, "isotope": "45Sc", "quadrupole_coupling_size_MHz": 1.57, "highest_NQR_line_MHz": 0.319}, "Cu": {"Vzz_1e21_V_per_m2": -0.38, "asymmetry": 0.03, "Vzz_axis": "along b", "isotope": "63Cu", "quadrupole_coupling_size_MHz": 2.04, "highest_NQR_line_MHz": 1.02}, "Al": {"Vzz_1e21_V_per_m2": -0.09, "asymmetry": 0.87, "isotope": "27Al", "quadrupole_coupling_size_MHz": 0.309, "highest_NQR_line_MHz": 0.083}}}, "ground_state": {"method": "r²SCAN", "program": "dft", "energy_above_hull_meV_per_atom": 74, "magnetic_order": "ferromagnetic", "kind_of_order_is_decided_in_this_method": false}, "notes_on_the_results": {"notes": ["By Löwdin's projections, Cu's d orbitals hold 9.70 electrons, and dxy + dx²−y² − (dxz + dyz)/2 − dz² is 0.00, with z along the axis of Vzz. These counts move charge from anions to cations, so they compare only between sites with like neighbours, and to about 0.03 electron. A positive imbalance makes Vzz more positive, but uneven p orbitals, which aren't counted, often outweigh it.", "At Sc1, Sc2, Sc3 and Al, a coarser mesh of k-points may change the gradient by up to a quarter, or by 0.04 × 10²¹ V/m² where it is small.", "Where the asymmetry is near 1, Vzz's sign and axis say little.", "The remaining notes are on the crystal's structure and ground state.", "The magnetic order is undecided, since the lowest states are too close to rank with confidence."]}, "run_times": {"this_property": ["r²SCAN single point with electric field gradients, 2 runs (10 atoms, spin-polarised): 59 s (1,008 k-points) and 2.0 min (1,944 k-points) on 16 vCPUs (AMD EPYC).", "r²SCAN single point (10 atoms, 560 k-points, spin-polarised): 50 s on 16 vCPUs (AMD EPYC).", "Together these used 61 vCPU-minutes."]}}